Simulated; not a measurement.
{"material": "amorphous Fe₆₅Nb₂₀B₁₅", "nominal_atomic_percent": {"B": 15.0, "Fe": 65.0, "Nb": 20.0}, "how_its_cells_were_made": "The learned potential PET-OMat-S 1.0 cooled 4 melts of about 100 atoms (starting temperature 3100 to 3600 K) at 86 to 100 K/ps, with its pressure corrected to DFT's, to 45% of their starting temperature, and then to 300 K in a few ps. VASP, in r²SCAN at one k-point, with collinear spin from a ferromagnetic start, then relaxed each glass's atoms and volume at 0 K. So fast a quench leaves more disorder than a real glass has, and the composition may really crystallise or unmix.", "cell": "Number 3 of 4. One cell's values scatter about the glass's.", "atoms_in_the_cell": {"B": 15, "Fe": 63, "Nb": 19}, "structure": {"method": "A learned potential's quench, relaxed in r²SCAN by VASP.", "cubic_cell_side_angstrom": 10.533, "positions_angstrom": {"B": [[10.35, 6.62, 1.21], [2.63, 7.53, 2.58], [4.28, 1.84, 1.42], [1.41, 10.05, 8.52], [8.87, 6.24, 0.41], [3.5, 7.15, 10.28], [5.67, 7.74, 8.28], [1.24, 8.51, 9.34], [2.13, 7.82, 4.19], [7.85, 2.03, 5.77], [4.4, 4.84, 3.11], [8.08, 4.81, 3.45], [7.64, 0.72, 9.73], [0.73, 5.6, 3.98], [3.25, 0.28, 1.49]], "Fe": [[6.35, 1.99, 0.56], [4.9, 5.96, 9.33], [6.75, 0.28, 6.4], [2.76, 7.84, 6.09], [7.67, 7.53, 9.18], [7.89, 3.47, 7.41], [1.12, 3.56, 3.86], [4.15, 6.4, 1.6], [0.29, 0.58, 7.14], [3.75, 8.8, 1.33], [8.37, 5.17, 9.23], [6.63, 5.55, 7.35], [9.56, 5.06, 4.93], [2.5, 1.24, 8.54], [5.3, 0.07, 2.31], [6.63, 9.76, 8.53], [7.1, 9.67, 0.45], [4.53, 0.87, 7.47], [7.16, 6.4, 4.83], [6.39, 4.03, 9.44], [7.16, 1.0, 3.93], [8.97, 9.56, 3.11], [0.31, 1.24, 3.82], [4.87, 9.04, 6.63], [3.62, 3.34, 4.6], [2.93, 5.04, 10.52], [0.45, 7.58, 2.96], [2.13, 10.05, 10.37], [2.72, 9.63, 3.36], [0.37, 1.61, 9.55], [10.0, 4.88, 2.53], [2.61, 10.1, 6.7], [8.64, 2.59, 9.74], [5.2, 4.29, 1.05], [8.99, 7.9, 4.76], [6.82, 9.23, 4.67], [5.41, 8.13, 10.29], [8.63, 1.18, 7.76], [2.7, 1.51, 3.07], [6.76, 6.3, 0.56], [6.37, 1.85, 8.5], [3.07, 3.64, 2.07], [0.64, 7.0, 5.46], [9.09, 8.35, 1.03], [2.8, 5.77, 4.02], [8.98, 0.33, 5.18], [8.52, 6.66, 2.58], [5.71, 2.44, 5.85], [6.26, 5.53, 2.84], [9.89, 2.6, 5.71], [5.14, 5.02, 5.09], [1.64, 7.6, 0.62], [4.27, 2.89, 9.9], [8.85, 2.8, 3.56], [10.12, 7.25, 9.49], [6.87, 7.82, 6.63], [7.38, 3.98, 5.19], [4.52, 6.55, 6.92], [1.62, 5.56, 2.0], [0.79, 8.44, 7.4], [2.19, 3.57, 8.76], [2.38, 1.89, 0.44], [3.51, 8.75, 8.69]], "Nb": [[0.23, 4.83, 10.34], [9.71, 9.87, 9.6], [1.71, 4.79, 6.1], [0.31, 2.66, 1.57], [4.52, 0.34, 4.78], [2.1, 1.96, 5.95], [0.75, 10.27, 1.74], [8.56, 0.96, 1.46], [8.89, 9.06, 7.06], [0.7, 9.55, 4.97], [9.46, 6.24, 7.18], [4.27, 3.84, 7.47], [5.66, 2.81, 3.12], [2.06, 6.35, 8.43], [7.95, 4.05, 1.2], [4.69, 0.28, 10.12], [6.51, 8.2, 2.37], [4.57, 7.65, 4.22], [10.4, 3.57, 7.87]]}}, "density": {"method": "The volume that VASP's r²SCAN gave after the learned potential's quench.", "known_error": "Against 31 measured amorphous metals it was 3% high on average, and its root-mean-square error in a change was 9%.", "g_per_cm3": 7.74}}